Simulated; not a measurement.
{"what": "The passage of one H₂ molecule from the gas through monolayer 1H-MoS₂ with Re in place of one Mo.", "series": ["Gases through monolayer 1H-MoS₂ with Re in place of one Mo (the gas changes)", "H₂ through openings in monolayer 1H-MoS₂ (the opening changes)"], "method": "Plane-wave PAW DFT in VASP 6.6.1, with Gaussian smearing of 0.01 eV, and a correction of the energy for the cell's dipole. Structures, and every value that names no other method, are from r²SCAN+rVV10 on Γ alone, at its own lattice constant. Structures, paths and vibrations are on quicker settings (450 eV, coarser grids and softer datasets), and the values under energies are single points at 500 eV. At each minimum and top the next lower total moment was tried too. So was the next higher, if the free guest and the empty sheet have that much, if moments were opposed, or if the gap for turning a spin was under 1.2 eV. Where a low-lying state had two or more unpaired electrons on separate atoms, one start with those opposed was tried as well. The values of HSE06+D3(BJ), rev-vdW-DF2, RPBE+D3(0) are single points at those structures, from r²SCAN+rVV10's lowest spin state and any of another total within 0.4 eV, and not their own minima or saddles. D3 is added by the library dftd3, with no three-body term. Each value under energies includes the change that r²SCAN+rVV10 gave on a shifted 2×2 k-mesh. The periodic cell is neutral, with one guest, and the sheet free-standing, with no substrate or field. Spin is collinear, with no spin–orbit coupling. Energies are static, with no zero-point or thermal terms, except where they say so.", "search": "The learned potential PET-MAD-S 1.6 proposed the structures. It relaxed the gas from 36 random places and turns within the sheet, each at a fixed height and within 2.0 Å of the defect's middle, and from ten above it. From 6 of the lowest of those in which the gas and the sheet stayed whole, it pulled the gas out to both sides, which gave no whole way through. For its well, r²SCAN+rVV10 also relaxed the gas from just over that middle, in two turns. Minima were relaxed in r²SCAN+rVV10 with every atom free and the cell fixed. No way was tried on which the gas comes out in pieces or changes atoms with the sheet, and reactions weren't searched for, so a lower route or minimum may exist.", "lab_check": "This kind missed four of its five marks against measurements, in r²SCAN+rVV10, one of them only for want of two rates. The barriers out of bilayer silica's cage for Ar, Kr and Xe are 1% under, 11% over and 22% over those that we infer from release temperatures on Ru (Zhong et al., Adv. Funct. Mater. 29, 1806583), so their rise from Ar to Xe is 57% too steep. Ten wells on graphene are 19% deeper in all than values scaled from graphite's, and neon's twice as deep. Three wells' heights are within 4%. Of twelve measured limits on rates through perfect sheets, ten are met, and for two we have no rate. We found no measured barrier for a known vacancy, boundary or hole, so those are unchecked.", "known_errors": "The search can miss a lower path or minimum. Eight random cases were searched again, harder and from another seed: seven gave the same within 2 meV, and one a top 16% higher. In cells 1.8 times as large, three cases on graphene and h-BN had tops and wells within 7%. The other functionals are at the main one's lattice constant, so part of their spread is strain. In graphene and h-BN, RPBE gains about 0.8 eV for each Å by which the sheet's bonds lengthen in all, which can be most of a low barrier, and rev-vdW-DF2 a third of that. On the chalcogenides that turns the relaxations' noise into up to 0.01 eV, or all of helium's well. ", "definitions": "Energies count from the free, relaxed gas and the empty sheet, unless they say otherwise. The path runs from above the sheet to below it. A height is that of the gas's centre of mass over the sheet's middle plane, as that lies about the opening. A well is a minimum in which the gas is whole, and none of its atoms lies within 1.2 times their covalent radii's sum of one of the sheet's. A minimum that fails that test counts as bonded, but for a noble gas's. The energy that is simply called the well's is that of the lowest before the path's first hump, or where the faces are alike, of any deeper one after its last, whose mirror image would come first. One within the opening is any between the first and last humps, and can lie outside the sheet. The contacts are the shortest, and the tightest for the atoms' covalent radii, and needn't be whole shells. An element's widening is the mean move, away from the gas and within the sheet's plane, of its atom that is nearest to the gas and any up to 0.3 Å further. A tilt is the angle of the molecule's axis from the upward normal.", "empty_sheet": {"cell": "Mo26S54Re1", "lattice_constant_A": 3.176, "faces_are_alike": true, "widest_straight_channel_radius_to_the_nuclei_A": 1.83, "cell_moment_muB": {"r²SCAN+rVV10": 1.0, "HSE06+D3(BJ)": 1.0, "rev-vdW-DF2": 1.0, "RPBE+D3(0)": 1.0}, "gap_between_the_cells_levels_at_Γ_eV": {"r²SCAN+rVV10": 0.19, "HSE06+D3(BJ)": 0.44}, "about": "It was relaxed from the lowest form that an earlier search, in our DFT code, had found from starts near the plain cut. One whose atoms have hopped to other sites could be lower.", "largest_move_as_the_opening_relaxed_A": 0.02}, "free_gas": {"bonds_A": ["H–H 0.742"], "moment_muB": 0}, "outcome": "There is no barrier to give, as the learned potential found no way on which the gas came through whole and left the sheet's atoms in their places. DFT didn't test that.", "energies": {"well_over_the_free_gas_eV": {"r²SCAN+rVV10": -0.035, "HSE06+D3(BJ)": -0.069, "rev-vdW-DF2": -0.045, "RPBE+D3(0)": -0.06}}, "agreement": {"well_over_the_free_gas": "The 4 functionals span 0.034 eV (97% of r²SCAN+rVV10's value), and agree on the sign."}, "well": {"height_A": 4.72, "from_the_axis_A": 0.11, "tilt_degrees": 15, "own_bonds_A": ["H–H 0.743"], "closest_contacts_A": ["H to S 3.31", "H to S 3.32", "H to S 3.48"], "bader_charge_e": 0.0, "largest_move_of_a_sheet_atom_A": 0.01, "cell_moment_muB": {"r²SCAN+rVV10": 1.0, "HSE06+D3(BJ)": 1.0, "rev-vdW-DF2": 1.0, "RPBE+D3(0)": 1.0}, "gap_between_the_cells_levels_at_Γ_eV": {"r²SCAN+rVV10": 0.19, "HSE06+D3(BJ)": 0.44}}, "structures": {"about": "Cartesian positions in Å, from r²SCAN+rVV10, of the guest and then of 24 of the sheet's atoms about its way.", "cell": [[14.29, 8.25, 0.0], [-14.29, 8.25, 0.0], [0.0, 0.0, 17.0]], "empty": ["Mo 3.18 0.01 0.00", "S 4.76 -0.91 1.56", "S -3.18 1.84 1.56", "S -3.18 1.84 -1.56", "Re 0.00 0.00 0.00", "S 1.57 -0.91 1.54", "S 1.57 -0.91 -1.54", "Mo -1.60 2.75 0.00", "S 0.00 1.82 1.54", "S 0.00 1.82 -1.54", "S -1.59 4.58 1.56", "S -1.59 4.58 -1.56", "Mo 1.60 2.75 0.00", "S 3.18 1.84 1.56", "S 3.18 1.84 -1.56", "S 1.59 4.58 1.56", "S 1.59 4.58 -1.56", "Mo -1.58 -2.76 0.00", "S 0.00 -3.68 1.56", "S 0.00 -3.68 -1.56", "Mo 1.58 -2.76 0.00", "Mo -3.18 0.01 0.00", "S -1.57 -0.91 1.54", "S -1.57 -0.91 -1.54"], "well": ["H 0.01 0.01 5.09", "H 0.17 0.11 4.37", "Mo 3.19 0.01 0.00", "S 4.76 -0.91 1.56", "S -3.19 1.84 1.56", "S -3.18 1.84 -1.56", "Re 0.00 0.00 0.00", "S 1.58 -0.91 1.54", "S 1.57 -0.91 -1.53", "Mo -1.60 2.75 0.00", "S 0.00 1.82 1.54", "S 0.00 1.82 -1.53", "S -1.59 4.58 1.56", "S -1.59 4.58 -1.56", "Mo 1.60 2.75 0.00", "S 3.19 1.84 1.56", "S 3.18 1.84 -1.56", "S 1.59 4.58 1.56", "S 1.59 4.58 -1.56", "Mo -1.58 -2.77 0.00", "S 0.00 -3.68 1.56", "S 0.00 -3.68 -1.56", "Mo 1.58 -2.77 0.00", "Mo -3.19 0.01 0.00", "S -1.58 -0.91 1.54", "S -1.57 -0.91 -1.53"]}, "run_times": ["r²SCAN+rVV10 relaxations of the perfect sheet's unit in VASP, at eight lattice constants (3 atoms): 1,317 s on 8 vCPUs (AMD EPYC).", "r²SCAN+rVV10 relaxation in VASP, with any trials of other spin states, 4 runs (81 to 83 atoms): 1,605 to 4,427 s each on 32 vCPUs (AMD EPYC).", "r²SCAN+rVV10 relaxation in VASP, with any trials of other spin states (2 atoms): 126 s on 8 vCPUs (AMD EPYC).", "a search for resting places and paths, by the learned potential PET-MAD-S 1.6 (83 atoms): 782 s on 8 vCPUs (AMD EPYC).", "single points in VASP, with no result as it passed its time limit: 54,004 s on 16 vCPUs (AMD EPYC).", "single points in VASP, with any trials of other spin states, by r²SCAN+rVV10, rev-vdW-DF2, RPBE+D3(0) (83 atoms): 41,549 s on 32 vCPUs (AMD EPYC).", "single points in VASP, with any trials of other spin states, by r²SCAN+rVV10, HSE06+D3(BJ), 2 runs (81 to 83 atoms): 7,946 to 11,520 s each on 32 vCPUs (AMD EPYC, Intel Xeon).", "single points in VASP, with any trials of other spin states, by r²SCAN+rVV10, 2 runs (81 to 83 atoms): 23,933 to 48,782 s each on 16 vCPUs (AMD EPYC).", "the guest's vibrations by finite differences, in r²SCAN+rVV10, in VASP (2 atoms): 444 s on 8 vCPUs (Intel Xeon).", "single points in VASP, with any trials of other spin states, by r²SCAN+rVV10, rev-vdW-DF2, RPBE+D3(0) (2 atoms): 222 s on 8 vCPUs (AMD EPYC).", "single points in VASP, with any trials of other spin states, by r²SCAN+rVV10, HSE06+D3(BJ) (2 atoms): 171 s on 8 vCPUs (AMD EPYC).", "single points in VASP, with any trials of other spin states, by r²SCAN+rVV10, rev-vdW-DF2, RPBE+D3(0) (81 atoms): 24,919 s on 16 vCPUs (AMD EPYC).", "single points in VASP, with any trials of other spin states, by r²SCAN+rVV10 (2 atoms): 59 s on 8 vCPUs (Intel Xeon)."]}